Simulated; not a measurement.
{"formula": "YAgOTe", "space_group": "P4/nmm", "property": "Seebeck coefficient against doping and temperature", "of": {"carriers": "holes"}, "method": {"name": "Boltzmann equation at a constant relaxation time, on HSE06's bands with spin–orbit coupling, as our own script fitted them to its levels and r²SCAN's", "program": "The DFT code and BoltzTraP2 26.3.1", "known_error": "In our only tests with gaps over 1 eV in r²SCAN, on three oxides and TiCoSb, whose gaps reach 2.2 eV, it fell short of all 14 measured coefficients, typically by a third. Our checks add no k-points between the lines that a note describes, so a value can occasionally be off by several times what they show, above all where many bands cross near an edge, as in a supercell."}, "notes": ["Each mass is that of one parabolic band with as many holes and the same conductivity or Seebeck coefficient.", "The values without an axis are for grains of all orientations side by side.", "While one sign of carrier conducts, the coefficient depends on how the relaxation time changes with energy, and not on its length. The second set of values has scattering in proportion to the density of states, which in doped crystals missed measurements by more, nearly always falling short, and sometimes had the wrong sign.", "The highest power factor is sought among the dopings of 10¹⁷ to 10²¹ per cm³ that give the coefficient the carriers' own sign, and leave the Fermi level within 0.5 eV of the gap.", "Doping only moves the Fermi level in the static crystal's bands, which is crude at 10²¹ per cm³. Phonon drag and polarons are left out, and whether the crystal can be so doped or so heated isn't calculated.", "The remaining notes are on the crystal's structure and ground state.", "r²SCAN puts Cu's and Ag's filled d levels too high, so such a compound's gap is typically 0.6 to 1.1 eV too narrow, and can close.", "With spin–orbit coupling a gap in r²SCAN is usually too narrow, so it needn't be nearer the real one than the gap without."], "values": {"net_doping_per_cm3": [1e+18, 1e+19, 1e+20, 1e+21], "seebeck_coefficient_microvolt_per_K": {"300 K": [426, 242, 147, 74], "600 K": [626, 432, 265, 118], "900 K": [712, 515, 324, 147]}, "seebeck_coefficient_with_scattering_by_density_of_states_microvolt_per_K": {"300 K": [344, 156, 21, 48], "600 K": [469, 274, 110, 83], "900 K": [568, 372, 194, 110]}, "seebeck_coefficient_by_axis_microvolt_per_K": {"a": {"300 K": [428, 244, 148, 76], "600 K": [630, 436, 268, 121], "900 K": [716, 518, 328, 150]}, "c": {"300 K": [411, 225, 133, 16], "600 K": [577, 383, 213, 36], "900 K": [640, 443, 251, 56]}}, "conductivity_over_relaxation_time_1e18_per_ohm_m_s": {"300 K": [0.062, 0.6, 5.0, 46], "600 K": [0.05, 0.5, 4.8, 44], "900 K": [0.046, 0.46, 4.5, 42]}, "conductivity_over_relaxation_time_by_axis_1e18_per_ohm_m_s": {"a": {"300 K": [0.086, 0.83, 7.0, 65], "600 K": [0.071, 0.71, 6.8, 64], "900 K": [0.066, 0.66, 6.5, 62]}, "c": {"300 K": [0.014, 0.13, 0.93, 6.3], "600 K": [0.009, 0.088, 0.77, 4.5], "900 K": [0.0061, 0.061, 0.56, 3.4]}}, "undoped_seebeck_coefficient_microvolt_per_K": {"900 K": 252}, "undoped_seebeck_coefficient_with_scattering_by_density_of_states_microvolt_per_K": {"900 K": null}, "undoped_seebeck_coefficient_by_axis_microvolt_per_K": {"a": {"900 K": 628}, "c": {"900 K": -1065}}, "undoped_conductivity_over_relaxation_time_1e18_per_ohm_m_s": {"900 K": 4.9e-05}, "undoped_conductivity_over_relaxation_time_by_axis_1e18_per_ohm_m_s": {"a": {"900 K": 5.7e-05}, "c": {"900 K": 3.3e-05}}, "undoped_carriers_of_each_sign_per_cm3": {"900 K": 640000000000000.0}, "fermi_level_below_the_valence_band_top_eV": {"300 K": [-0.06, 0.01, 0.11, 0.25], "600 K": [-0.2, -0.08, 0.05, 0.23], "900 K": [-0.38, -0.2, -0.02, 0.21]}, "conductivity_mass_in_electron_masses": {"300 K": [0.45, 0.47, 0.57, 0.62], "600 K": [0.56, 0.56, 0.59, 0.64], "900 K": [0.61, 0.62, 0.63, 0.67]}, "seebeck_mass_in_electron_masses": {"300 K": [0.59, 0.64, 1.3, 2.5], "600 K": [1.4, 1.4, 1.8, 2.2], "900 K": [1.8, 1.8, 1.9, 2.0]}, "highest_power_factor_over_relaxation_time_1e10_W_per_m_K2_s": {"300 K": 27, "600 K": 64, "900 K": 92}, "doping_at_that_power_factor_per_cm3": {"300 K": 6e+20, "600 K": 7e+20, "900 K": 8e+20}, "seebeck_coefficient_at_that_power_factor_microvolt_per_K": {"300 K": 100, "600 K": 142, "900 K": 162}, "gap_of_these_bands_eV": 1.94}, "structure": {"origin_choice": 2, "cell": {"a": 4.04, "c": 10.012}, "sites": [["Ag", "2a", 0.75, 0.25, 0], ["Y", "2c", 0.25, 0.25, 0.3954], ["O", "2b", 0.75, 0.25, 0.5], ["Te", "2c", 0.25, 0.25, 0.7903]], "relaxed_in": "r²SCAN", "starting_structure": "a calculated one from the Alexandria database"}, "ground_state": {"method": "r²SCAN", "program": "dft", "energy_above_hull_meV_per_atom": 36, "magnetic_order": "none"}, "notes_on_the_results": {"notes": ["The bands are r²SCAN's, corrected by a fit to HSE06's own levels at 40 k-points. Near the edges the fit misses a point that is left out of it by about 6 meV, on average.", "The bands have a gap of 1.94 eV, against a gap of 1.62 eV in r²SCAN with spin–orbit coupling.", "Within 0.3 eV of their top, the valence bands have maxima at Γ (one valley).", "The sums count the calculated bands' states within 1.2 eV of the band edges, with BoltzTraP2's limit on the Fermi function's argument (fd._FD_XMAX) set to 60. For the second set, our script finds the mean squared velocity at each energy in bins of 0.005 meV, on up to eight randomly shifted k-meshes.", "BoltzTraP2 interpolated the bands from 1,045 k-points that symmetry leaves distinct, and misses further points near the edges by about 1 meV. The crystal's lattice planes lie up to 10.0 Å apart, so each k-point near a band edge was put on a line of 16 across the zone, at right angles to those planes. As a check, the sums were repeated with lines of half as many, and with a Fourier series that is smoother from one line to the next, each time with other random shifts. That changes the given tables of Seebeck coefficients and conductivities by 1% or less, with a coefficient's size taken as at least 86 μV/K and at most 500. Any that it changes by over 5%, or doesn't give, is null, as is an axis's coefficient wherever its conductivity is. So is any mass or power factor that rests on one, or itself changes by over 10%, or whose best doping isn't settled.", "The undoped values hang on the gap, and the coefficient above all on the assumption that electrons and holes have the same relaxation time. At 900 K they hold only for a perfect crystal, since a real one's defects can outnumber so few carriers. At 300 and 600 K so few carriers cross the gap that they aren't given."]}, "run_times": {"this_property": ["r²SCAN+SOC single point with band energies, 6 runs (8 atoms, 64 k-points): from 6 s (bands at 40 k-points) to 30 s (bands at 74 k-points) on 16 vCPUs, summing to 94 s.", "r²SCAN+SOC single point with band energies, 2 runs (8 atoms, 64 k-points): 14 s (bands at 5 k-points) and 21 s (bands at 10 k-points) on 4 vCPUs (Intel Xeon).", "Gaussian-process model of a hybrid's correction to the bands, 3 runs: 1 s each on 4 vCPUs (AMD EPYC), summing to 3 s.", "HSE06+SOC single point with band energies, 2 runs (8 atoms, 32 k-points, light settings): 87 s (bands at 18 k-points) and 95 s (bands at 12 k-points) on 16 vCPUs (Intel Xeon).", "r²SCAN+SOC single point with band energies, 6 runs (8 atoms, 64 k-points, bands at 117 k-points): 38 to 44 s each on 16 vCPUs (Intel Xeon), summing to 4.1 min.", "BoltzTraP2, band interpolation and Boltzmann transport, 3 runs (8 atoms, 7 bands): from 18 s (552 irreducible k-points) to 25 s (1,045 irreducible k-points) on 4 vCPUs (AMD EPYC), summing to 65 s.", "BoltzTraP2, band interpolation and search for valleys (8 atoms, 7 bands, 349 irreducible k-points): 4 s on 4 vCPUs (AMD EPYC).", "Together these used 2.4 vCPU-hours."]}}